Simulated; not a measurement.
{"formula": "Ag2GaAlO4", "space_group": "P-3m1", "property": "Bader charges", "method": {"name": "r²SCAN, with Bader's analysis of the density", "program": "our DFT code", "known_error": "In our tests on over 100 crystals, our DFT code's and VASP's mean charges of an element differed by 0.01 e in the median, and by about 0.3 e at most, in perchlorates, where our DFT code's match a calculation with all the electrons."}, "notes": ["Sites are numbered by element in the order of the structure's list, and are given only where an element's atoms differ by 0.05 e or more.", "A Bader charge is not an oxidation state: in a salt it's usually smaller, and in an alloy it also counts how the atoms share the space.", "Our own script averages the atoms' charges, and gives any maximum of the density on a bond between two like atoms of a non-metal or metalloid to those atoms.", "The remaining notes are on the crystal's structure and ground state.", "r²SCAN puts Cu's and Ag's filled d levels too high, so such a compound's gap is typically 0.8 to 1.5 eV too narrow, and can close."], "values": {"mean_charges_e": {"Ag": 0.52, "Ga": 1.99, "Al": 2.58, "O": -1.4}, "charges_of_unlike_sites_e": {"O1": -1.26, "O2": -1.55}, "mean_basin_volumes_Å3": {"Ag": 17.1, "Ga": 6.8, "Al": 3.3, "O": 11.9}}, "structure": {"cell": {"a": 2.931, "c": 12.348}, "sites": [["Ag", "2d", "1/3", "2/3", 0.253], ["Ga", "1a", 0, 0, 0], ["Al", "1b", 0, 0, 0.5], ["O", "2d", "1/3", "2/3", 0.0827], ["O", "2d", "1/3", "2/3", 0.4238]], "relaxed_in": "r²SCAN", "starting_structure": "a calculated one from the Open Quantum Materials Database"}, "ground_state": {"method": "r²SCAN", "program": "our DFT code", "energy_above_hull_meV_per_atom": 8, "magnetic_order": "none"}, "run_times": {"this_property": ["Our DFT code, r²SCAN single point with Bader charges (8 atoms, 441 k-points): 4 s on 4 vCPUs (AMD EPYC)."]}}